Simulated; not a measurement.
{"formula": "Ra2YCr3O8", "space_group": "P4/mmm", "property": "magnetic ground state among collinear orders", "method": {"name": "r²SCAN+U (U = 1 eV on Cr)", "program": "dft", "known_error": "On oxides and halides with a U in our tests, it told rightly whether a magnet has a net moment or is an antiferromagnet in 158 of 184, missed measured ordered moments by 0.3 μB on average, and gave an order to 10 of 11 that really have none."}, "notes": ["The moments are spins alone, and a site's is that within a sphere whose radius is about 0.4 of its atom's shortest bond.", "A label such as Cr1 counts that element's sites, in the structure's order.", "The values with spin–orbit coupling rest on a further run, with no atom moved and the spins started along c. All the others leave it out.", "Moments that are too large can reverse the polarisation's sign, as they do in iron.", "Nearly all the compounds of Ra from which the hull is built are copies of like elements' compounds, so a missing competing phase is likelier than usual."], "caution": "Some of these results are doubtful; see the notes after them.", "values": {"magnetic_order": "ferrimagnetic", "kind_of_order_is_decided_in_this_method": true, "net_moment_μB_per_formula_unit": 3.38, "magnetisation_T": 0.22, "site_moments_μB": {"Cr1": -2.28, "Cr2": 2.37, "O2": 0.05}, "spin_polarisation_at_fermi_level_percent": -55, "with_spin_orbit": {"sizes_of_spin_moments_μB": {"Cr": 2.34}, "net_spin_moment_μB_per_formula_unit": 3.35}, "without_it_on_the_same_k_points": {"sizes_of_spin_moments_μB": {"Cr": 2.34}, "net_spin_moment_μB_per_formula_unit": 3.35}, "list_of_orders": [{"order": "the ground state's order (spins opposed in none of the Cr2–Cr2 pairs at 3.66 Å, none of the Cr1–Cr1 pairs at 3.95 Å, none of the Cr2–Cr2 pairs at 3.95 Å and all of the Cr1–Cr2 pairs at 4.02 Å)", "energy_meV_per_magnetic_atom": -31}, {"order": "spins opposed in none of the Cr2–Cr2 pairs at 3.66 Å, half of the Cr1–Cr1 pairs at 3.95 Å, half of the Cr2–Cr2 pairs at 3.95 Å and all of the Cr1–Cr2 pairs at 4.02 Å", "energy_meV_per_magnetic_atom": -23}, {"order": "spins opposed in all of the Cr2–Cr2 pairs at 3.66 Å, none of the Cr1–Cr1 pairs at 3.95 Å, none of the Cr2–Cr2 pairs at 3.95 Å and all of the Cr1–Cr2 pairs at 4.02 Å", "energy_meV_per_magnetic_atom": -21}, {"order": "spins opposed in none of the Cr2–Cr2 pairs at 3.66 Å, all of the Cr1–Cr1 pairs at 3.95 Å, all of the Cr2–Cr2 pairs at 3.95 Å and all of the Cr1–Cr2 pairs at 4.02 Å", "energy_meV_per_magnetic_atom": -11.7}, {"order": "parallel spins", "energy_meV_per_magnetic_atom": 0}]}, "structure": {"cell": {"a": 3.959, "c": 11.635}, "sites": [["Ra", "2g", 0, 0, 0.3322], ["Y", "1a", 0, 0, 0], ["Cr", "1d", 0.5, 0.5, 0.5], ["Cr", "2h", 0.5, 0.5, 0.1574], ["O", "2e", 0, 0.5, 0.5], ["O", "2h", 0.5, 0.5, 0.3187], ["O", "4i", 0, 0.5, 0.12]], "relaxed_in": "r²SCAN+U (U = 1 eV on Cr)", "starting_structure": "a guess, made by putting other elements into another crystal's structure, with its cell estimated from like compounds, by learned potentials and a fit to DFT's volumes"}, "ground_state": {"method": "r²SCAN+U", "program": "dft", "energy_above_hull_meV_per_atom": 94}, "notes_on_the_results": {"notes": ["By their coarse meshes of k-points, the list's energies can be several meV off.", "The polarisation is averaged over about 0.1 eV, and is negative since it favours the minority spin.", "Spins are parallel out to 3.96 Å, and opposed in all of the Cr1–Cr2 pairs at 3.99 Å and in none of the Cr2–Cr2 pairs at 5.39 Å. The pairs that O bridges at over 140° are Cr–O–Cr at 3.96 Å (155 to 180°), all parallel; and Cr–O–Cr at 3.99 Å (180°), all opposed.", "This is the lowest state found from 14 collinear starts. The list's distances and energies, per Cr, are from rougher runs with fewer k-points, on the structure relaxed from parallel spins. With the two compared states relaxed and with the full k-points, this state lies 32 meV per Cr below parallel spins. The list leaves out further states, from −17.9 up.", "The electrons with a U may settle in several states, and this is the lowest that a search found in this cell.", "It isn't a half-metal: the minority spin has a gap of 0.18 eV, but the Fermi level lies 0.22 eV below it.", "The crystal comes out as a metal with its U, which suits insulators: a U favours moments, and an order of charges or orbitals that would open a gap can be missed."]}}